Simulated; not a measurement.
{"material": "amorphous Si₈₆Ca₈B₆ oxynitride with 35% N", "nominal_atomic_percent": {"B": 2.3, "Ca": 3.07, "N": 21.58, "O": 40.08, "Si": 32.97}, "how_its_cells_were_made": "The learned potential PET-MAD-S 1.6 cooled 6 melts of about 100 atoms (starting temperature 4000 to 4500 K) at 110 to 120 K/ps, with its pressure corrected to DFT's, to 45% of their starting temperature, and then to 300 K in a few ps. VASP, in r²SCAN+rVV10 without spin, then relaxed each glass's atoms and volume at 0 K. Springs kept the hot anions from pairing. So fast a quench leaves more disorder than a real glass has, and the composition may really crystallise or unmix.", "cell": "Number 4 of 6. One cell's values scatter about the glass's.", "atoms_in_the_cell": {"B": 2, "Ca": 3, "N": 22, "O": 41, "Si": 34}, "structure": {"method": "A learned potential's quench, last relaxed in r²SCAN+rVV10 by our DFT code.", "cubic_cell_side_angstrom": 11.105, "positions_angstrom": {"B": [[10.81, 1.99, 2.03], [10.79, 0.94, 9.45]], "Ca": [[3.61, 8.52, 0.39], [9.36, 6.57, 6.64], [8.02, 0.06, 1.43]], "N": [[0.95, 11.04, 6.55], [0.81, 8.64, 8.33], [8.47, 10.3, 7.68], [3.12, 2.82, 4.84], [7.54, 5.61, 5.43], [2.32, 4.03, 2.29], [9.82, 1.28, 2.85], [7.38, 2.17, 2.04], [1.68, 8.98, 5.42], [4.0, 1.91, 6.98], [0.67, 5.65, 8.6], [2.33, 6.78, 1.36], [7.03, 4.89, 2.46], [8.34, 7.55, 0.94], [2.71, 4.76, 6.9], [8.99, 3.79, 3.98], [10.59, 1.95, 5.45], [9.69, 9.34, 10.18], [10.67, 4.67, 6.24], [9.73, 4.21, 9.88], [1.34, 2.8, 7.27], [10.09, 3.16, 1.48]], "O": [[5.71, 6.77, 0.81], [10.25, 1.55, 10.54], [7.36, 5.26, 10.62], [9.38, 6.79, 9.37], [5.03, 0.52, 1.67], [1.13, 8.6, 10.94], [3.11, 6.98, 8.25], [7.43, 8.59, 9.68], [9.1, 6.49, 3.4], [3.23, 0.09, 4.76], [10.9, 7.91, 2.01], [3.89, 5.35, 3.52], [5.64, 1.18, 5.32], [7.77, 4.97, 8.04], [7.71, 8.84, 5.42], [11.05, 6.24, 0.1], [6.68, 7.76, 3.09], [1.0, 1.71, 1.83], [4.93, 2.93, 3.1], [8.8, 9.13, 2.99], [7.66, 0.15, 10.11], [10.44, 1.4, 8.22], [1.02, 3.42, 10.94], [6.44, 1.11, 7.97], [7.49, 2.79, 9.64], [1.11, 6.85, 6.47], [3.61, 7.05, 5.69], [5.5, 3.97, 0.79], [6.23, 9.39, 1.09], [1.65, 6.48, 3.91], [3.57, 10.58, 10.81], [5.36, 1.43, 10.37], [0.56, 10.99, 9.62], [6.38, 3.35, 6.58], [3.22, 2.08, 0.54], [10.19, 8.82, 6.25], [5.33, 5.67, 7.21], [0.63, 11.02, 3.93], [6.46, 10.31, 3.44], [4.02, 9.21, 2.51], [9.17, 10.88, 5.03]], "Si": [[0.59, 9.34, 6.75], [9.36, 7.7, 2.35], [8.83, 9.8, 6.2], [10.56, 5.69, 9.78], [0.86, 7.34, 0.9], [10.08, 3.53, 5.23], [4.01, 1.4, 5.26], [5.24, 10.16, 2.3], [2.08, 7.35, 5.2], [0.95, 4.51, 7.25], [8.83, 2.73, 2.59], [1.48, 7.08, 8.07], [8.28, 9.97, 9.23], [1.75, 10.61, 5.03], [1.94, 2.87, 1.09], [6.45, 5.29, 0.86], [3.79, 6.09, 7.0], [0.27, 9.42, 9.8], [2.51, 5.77, 2.66], [10.5, 3.12, 10.95], [6.71, 7.88, 1.45], [8.02, 5.28, 3.85], [0.31, 1.49, 6.92], [7.37, 9.03, 3.86], [10.33, 0.65, 4.33], [6.72, 4.93, 6.71], [4.2, 0.81, 0.24], [6.19, 3.31, 2.16], [5.7, 1.91, 6.81], [2.88, 3.11, 6.57], [3.57, 3.73, 3.47], [8.04, 4.29, 9.51], [8.73, 7.91, 10.4], [6.71, 1.38, 9.53]]}}, "density": {"method": "The volume that VASP's r²SCAN+rVV10 gave after the learned potential's quench.", "known_error": "It was 4% from the measured density (root mean square) in 45 oxide glasses and dense films.", "g_per_cm3": 2.5}, "thermal_conductivity": {"method": "Calculated by the harmonic theory of Allen and Feldman, in r²SCAN+rVV10 without spin, by our plane-wave PAW DFT code. That relaxed the cell's atoms again at its volume, to 0.003 eV/Å, and found its force constants by perturbation theory, at 500 eV and Γ. They were interpolated to 4×4×4 wavevectors, with the long-ranged forces of the Born charges. A mode's diffusivity sums its couplings to the others by the heat flux, and we gave that sum's delta function a Gaussian's standard deviation of 1.6 meV, which is four spacings of the lower half of the modes. The modes have Bose–Einstein statistics, and the structure is frozen at every temperature. Anharmonicity, the long free paths of sound waves, any electrons' heat and a film's interfaces are left out.", "known_error": "It usually reads low, and it failed its check on films. For about 55 bulk oxide glasses at room temperature, it gave a median 0.8 of the measured value, and 0.65 to 1.1 for eight in ten. About a quarter of those were measured as diffusivities, which we multiplied by our own heat capacities. For 19 oxide and nitride films the median was 0.8 too, but that range was 0.5 to 1.6, and it predicted the changes between one laboratory's films no better than assuming none. In–Zn and In–Ga–Zn oxides read 0.45 to 0.75, and no oxide of Hf or Zr could be checked. Other temperatures are nearly unchecked, and the cold values can be much lower still, as Si₃N₄'s was at 100 K.", "at_300_k_w_per_m_k": 0.915, "along_x_y_and_z_at_300_k_w_per_m_k": [0.859, 1.05, 0.833], "by_temperature_w_per_m_k": {"100 K": 0.408, "150 K": 0.598, "200 K": 0.736, "250 K": 0.838, "300 K": 0.915, "400 K": 1.02, "500 K": 1.09, "600 K": 1.13}}, "dielectric_response": {"method": "Perturbation theory in r²SCAN+rVV10 by our DFT code, on a shifted 2×2×2 mesh, with the ions' part from the harmonic modes at Γ. One soft mode can dominate that part in a cell.", "known_error": "These weren't themselves checked against measurements. In 356 oxide cells both constants were a median 2% above those of a method in VASP, whose static constant erred by about 25% against measured oxides. That one was 1.6 to 1.8 times too high for five of nine films with much La or Zr, and only 0.4 to 0.6 of the four highest measured constants, those of Nb₂O₅, SrTa₂O₆, LaLuO₃ and a bismuth borate.", "electronic_dielectric_constant": 2.72, "static_dielectric_constant": 5.44, "mean_born_charges_e": {"B": 2.0, "Ca": 2.38, "N": -2.07, "O": -1.73, "Si": 3.1}}, "run_times": ["r²SCAN+rVV10 relaxation, perturbation theory with a field and Allen–Feldman sums in our DFT code (102 atoms): 406 s on 16 vCPUs (AMD EPYC)."]}